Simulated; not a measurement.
{"formula": "TaNi2Ru", "space_group": "I4/mmm", "property": "plasma frequency and Fermi velocity", "method": {"name": "r²SCAN", "program": "The DFT code and BoltzTraP2 26.3.1", "known_error": "In our tests on 28 metals, its plasma frequencies missed the measured ones by 13% in the median and were mostly too high, most of all in the magnets Fe and FeSn, at 1.7 and 2.6 times the measured."}, "notes": ["BoltzTraP2 interpolated the bands from 330 irreducible k-points. The sums over the Fermi surface are at 300 K, without spin–orbit coupling. The plasma frequency is Drude's, unscreened. All electrons are taken to have one mean free path λ, which isn't calculated. Correlations that make electrons heavier are left out.", "These are the figures of the magnetic order that is given, and can change much with that order.", "The remaining notes are on the crystal's structure and ground state.", "r²SCAN can give a metal moments that are too large, or that the real one lacks, and can choose the wrong order."], "values": {"plasma_frequency_eV": 3.61, "rms_fermi_velocity_1e5_m_per_s": 4.07, "resistivity_times_mean_free_path_1e-16_ohm_m2": 17.7, "lowest_plasma_frequency_eV": 3.53, "highest_plasma_frequency_eV": 3.76, "resistivity_times_mean_free_path_along_best_axis_1e-16_ohm_m2": 17.1, "resistivity_times_mean_free_path_along_worst_axis_1e-16_ohm_m2": 18.1, "spin_polarisation_of_current_percent": 7}, "structure": {"cell": {"a": 3.661, "c": 7.736}, "sites": [["Ta", "2a", 0, 0, 0], ["Ni", "4d", 0, 0.5, 0.25], ["Ru", "2b", 0, 0, 0.5]], "relaxed_in": "r²SCAN", "starting_structure": "a calculated one from the Alexandria database"}, "ground_state": {"method": "r²SCAN", "program": "dft", "energy_above_hull_meV_per_atom": 50, "magnetic_order": "ferromagnetic"}, "notes_on_the_results": {"notes": ["The plasma frequency is 3.53 eV in the ab plane and 3.76 along c, with a root mean square of 3.61.", "The resistivity times λ is 18.1 × 10⁻¹⁶ Ω m² in the ab plane and 17.1 along c, with a harmonic mean of 17.7.", "The mean plasma frequency is 2.63 eV for the majority spin and 2.47 eV for the minority spin, which add in squares. In these sums the two spins have 0.17 and 0.22 states per eV and atom, with root-mean-square velocities of 4.51 and 3.70 × 10⁵ m/s. With one relaxation time, the current's spin polarisation is 7%, in favour of the majority spin.", "The remaining notes are on the crystal's structure and ground state.", "The crystal lies 50 meV per atom above another structure of this formula, one from Alexandria in space group P4/mmm."]}, "run_times": {"this_property": ["r²SCAN single point with band energies (4 atoms, 3,888 k-points, bands at 153 k-points, spin-polarised): 47 s on 4 vCPUs (Intel Xeon).", "r²SCAN single point with band energies, 2 runs (4 atoms, 3,888 k-points, spin-polarised): 7 s (bands at 320 k-points) and 20 s (bands at 330 k-points) on 16 vCPUs.", "BoltzTraP2, band interpolation and Boltzmann transport, 2 runs (4 atoms, 10 bands): 11 s (153 irreducible k-points) and 13 s (330 irreducible k-points) on 4 vCPUs (AMD EPYC).", "Together these used 12 vCPU-minutes."]}}